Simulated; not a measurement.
{"formula": "La2Cu3In", "space_group": "Fmmm", "property": "plasma frequency and Fermi velocity", "method": {"name": "r²SCAN", "program": "The DFT code and BoltzTraP2 26.3.1", "known_error": "In our tests on 28 metals, its plasma frequencies missed the measured ones by 13% in the median and were mostly too high, most of all in the magnets Fe and FeSn, at 1.7 and 2.6 times the measured."}, "notes": ["BoltzTraP2 interpolated the bands from 6503 irreducible k-points. The sums over the Fermi surface are at 300 K, without spin–orbit coupling. The plasma frequency is Drude's, unscreened. All electrons are taken to have one mean free path λ, which isn't calculated. Correlations that make electrons heavier are left out."], "values": {"plasma_frequency_eV": 3.16, "rms_fermi_velocity_1e5_m_per_s": 3.1, "resistivity_times_mean_free_path_1e-16_ohm_m2": 17.4, "lowest_plasma_frequency_eV": 2.39, "highest_plasma_frequency_eV": 3.5, "resistivity_times_mean_free_path_along_best_axis_1e-16_ohm_m2": 14.1, "resistivity_times_mean_free_path_along_worst_axis_1e-16_ohm_m2": 26.1}, "structure": {"cell": {"a": 8.075, "b": 8.947, "c": 15.435}, "sites": [["La", "8f", 0.25, 0.25, 0.25], ["La", "8g", 0.2313, 0, 0], ["Cu", "8i", 0, 0, 0.1625], ["Cu", "16m", 0, 0.2428, 0.0804], ["In", "8i", 0, 0, 0.3365]], "relaxed_in": "r²SCAN", "starting_structure": "a calculated one from the Alexandria database"}, "ground_state": {"method": "r²SCAN", "program": "dft", "energy_above_hull_meV_per_atom": 87, "magnetic_order": "none"}, "notes_on_the_results": {"notes": ["The plasma frequency is 3.50 eV along b, 3.46 along c and 2.39 along a, with a root mean square of 3.16. On their own k-mesh, these sums have 0.92 states per eV and atom at the Fermi level.", "The resistivity times λ is 14.1 × 10⁻¹⁶ Ω m² along b, 15.9 along c and 26.1 along a, with a harmonic mean of 17.4."]}, "run_times": {"this_property": ["r²SCAN single point with band energies, 19 runs (12 atoms, 189 k-points): from 6 s (bands at 56 k-points) to 1.8 min (bands at 929 k-points) on 16 vCPUs, summing to 18 min.", "BoltzTraP2, band interpolation and Boltzmann transport, 5 runs (12 atoms, 8 bands): from 2 s (56 irreducible k-points) to 30 s (2,293 irreducible k-points) on 4 vCPUs (AMD EPYC), summing to 43 s.", "BoltzTraP2, band interpolation and Boltzmann transport (12 atoms, 8 bands, 6,503 irreducible k-points): 3.0 min on 32 vCPUs (AMD EPYC).", "Together these used 6.4 vCPU-hours."]}}